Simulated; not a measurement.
{"series": "A free film of antipolar orthorhombic (Pbca) ZrO2 with (100) faces, 6 layers of cations thick, at its crystal's own lattice, with n × (H2O taken up) on each face of the cell", "what_changes": "the number n", "about": "These values are gathered from the members' own records, and the series may have further members that aren't given here. A pair of members is compared in the methods that have both. The methods disagree on it if two put it in opposite orders, each by more than any stated margin, and it's otherwise too close to tell if one is within that margin. Signs are counted likewise. A percentage is null where the mean size is within the margin. Agreement between methods doesn't show that they're right.", "quantities": [{"quantity": "the mean surface energy of its two faces, against free H2O at 0 K, in J/m²", "methods_and_checks": ["Single points, in VASP unless another code is named, on r²SCAN+rVV10 structures that the learned potential PET-MAD searched, at 0 K with static nuclei. One-shot HSE06 is HSE06's energy and levels on r²SCAN+rVV10's orbitals, without self-consistency. r²SCAN+rVV10's adsorption energies of water, with no vibrations, against 10 heats measured on oxides' powders: 39% off on average (our mark is 25%), and 10 are too large in size; the changes between them are 59% off (mark 50%), and 26 of 33 go the right way. This missed our marks. r²SCAN+rVV10's adsorption energies of water and ammonia, with no vibrations, against 6 from thermal desorption off single faces of TiO2 and MgO: 24% off on average (our mark is 25%), and 5 are too large in size; the changes between them are 40% off (mark 50%), and 6 of 6 go the right way. This met our marks. r²SCAN+rVV10's surface energies with water, against 7 measured on powders: 62% off on average (our mark is 25%), and 0 are too large in size; the changes between them are 92% off (mark 50%), and 13 of 17 go the right way. This missed our marks. A search with twice the effort, from another seed, found a lower form, by over 0.02 J/m², in 3 of 34 films with an ending or moved ions that keep their phase. The largest gain was 0.09 J/m², or 8% of their mean surface energy. The records give the forms so found, but a film with no such start may have missed as much."], "members": [{"member": "n = 1", "note": "The bare film that its change counts from is only metastable, 0.33 J/m² over one that has left the phase, in r²SCAN+rVV10.", "r²SCAN+rVV10": 0.964, "r²SCAN": 0.807, "PBEsol": 0.693, "LDA": 0.676, "one-shot HSE06": 0.764, "HSE06": 0.759}, {"member": "n = 2", "note": "The bare film that its change counts from is only metastable, 0.33 J/m² over one that has left the phase, in r²SCAN+rVV10.", "r²SCAN+rVV10": -0.091, "r²SCAN": -0.136, "PBEsol": -0.147, "LDA": -0.425, "one-shot HSE06": -0.034, "HSE06": -0.038}, {"member": "n = 3", "note": "The bare film that its change counts from is only metastable, 0.33 J/m² over one that has left the phase, in r²SCAN+rVV10. Some of its molecules are on no cation, and its levels depend on how those are turned, so they aren't compared.", "r²SCAN+rVV10": -0.509, "r²SCAN": -0.486, "PBEsol": -0.542, "LDA": -0.999, "one-shot HSE06": -0.307, "HSE06": -0.317}, {"member": "n = 4", "note": "The bare film that its change counts from is only metastable, 0.33 J/m² over one that has left the phase, in r²SCAN+rVV10. Some of its molecules are on no cation, and its levels depend on how those are turned, so they aren't compared.", "r²SCAN+rVV10": -0.992, "r²SCAN": -0.894, "PBEsol": -1.045, "LDA": -1.765, "one-shot HSE06": -0.63, "HSE06": -0.644}], "agreement": {"margin": 0.02, "all methods": {"on_each_member's_sign": {"agree": 4, "disagree": 0}, "on_each_pair's_order": {"agree": 6, "disagree": 0}}, "r²SCAN against r²SCAN+rVV10": {"on_each_member's_sign": {"agree": 4, "disagree": 0}, "on_each_pair's_order": {"agree": 6, "disagree": 0}, "mean_difference": -0.0202, "mean_absolute_difference_as_percent_of_the_mean_size": 12.6, "mean_absolute_difference_in_changes_between_members_as_percent_of_their_mean_size": 13.3}, "PBEsol against r²SCAN+rVV10": {"on_each_member's_sign": {"agree": 4, "disagree": 0}, "on_each_pair's_order": {"agree": 6, "disagree": 0}, "mean_difference": -0.103, "mean_absolute_difference_as_percent_of_the_mean_size": 16.2, "mean_absolute_difference_in_changes_between_members_as_percent_of_their_mean_size": 11.4}, "LDA against r²SCAN+rVV10": {"on_each_member's_sign": {"agree": 4, "disagree": 0}, "on_each_pair's_order": {"agree": 6, "disagree": 0}, "mean_difference": -0.471, "mean_absolute_difference_as_percent_of_the_mean_size": 73.7, "mean_absolute_difference_in_changes_between_members_as_percent_of_their_mean_size": 25.6}, "one-shot HSE06 against r²SCAN+rVV10": {"on_each_member's_sign": {"agree": 4, "disagree": 0}, "on_each_pair's_order": {"agree": 6, "disagree": 0}, "mean_difference": 0.105, "mean_absolute_difference_as_percent_of_the_mean_size": 32.1, "mean_absolute_difference_in_changes_between_members_as_percent_of_their_mean_size": 29.1}, "HSE06 against r²SCAN+rVV10": {"on_each_member's_sign": {"agree": 4, "disagree": 0}, "on_each_pair's_order": {"agree": 6, "disagree": 0}, "mean_difference": 0.097, "mean_absolute_difference_as_percent_of_the_mean_size": 31.2, "mean_absolute_difference_in_changes_between_members_as_percent_of_their_mean_size": 28.6}}}, {"quantity": "the film's energy over the compound's usual crystal, against free H2O at 0 K, in meV per cation", "methods_and_checks": ["Single points, in VASP unless another code is named, on r²SCAN+rVV10 structures that the learned potential PET-MAD searched, at 0 K with static nuclei. One-shot HSE06 is HSE06's energy and levels on r²SCAN+rVV10's orbitals, without self-consistency. r²SCAN+rVV10's adsorption energies of water, with no vibrations, against 10 heats measured on oxides' powders: 39% off on average (our mark is 25%), and 10 are too large in size; the changes between them are 59% off (mark 50%), and 26 of 33 go the right way. This missed our marks. r²SCAN+rVV10's adsorption energies of water and ammonia, with no vibrations, against 6 from thermal desorption off single faces of TiO2 and MgO: 24% off on average (our mark is 25%), and 5 are too large in size; the changes between them are 40% off (mark 50%), and 6 of 6 go the right way. This met our marks. r²SCAN+rVV10's surface energies with water, against 7 measured on powders: 62% off on average (our mark is 25%), and 0 are too large in size; the changes between them are 92% off (mark 50%), and 13 of 17 go the right way. This missed our marks. A search with twice the effort, from another seed, found a lower form, by over 0.02 J/m², in 3 of 34 films with an ending or moved ions that keep their phase. The largest gain was 0.09 J/m², or 8% of their mean surface energy. The records give the forms so found, but a film with no such start may have missed as much."], "members": [{"member": "n = 1", "note": "The bare film that its change counts from is only metastable, 0.33 J/m² over one that has left the phase, in r²SCAN+rVV10.", "r²SCAN+rVV10": 289.4, "r²SCAN": 264.5, "PBEsol": 234.0, "LDA": 214.5, "one-shot HSE06": 267.1, "HSE06": 266.3}, {"member": "n = 2", "note": "The bare film that its change counts from is only metastable, 0.33 J/m² over one that has left the phase, in r²SCAN+rVV10.", "r²SCAN+rVV10": -4.2, "r²SCAN": 2.0, "PBEsol": 0.1, "LDA": -91.8, "one-shot HSE06": 45.1, "HSE06": 44.4}, {"member": "n = 3", "note": "The bare film that its change counts from is only metastable, 0.33 J/m² over one that has left the phase, in r²SCAN+rVV10. Some of its molecules are on no cation, and its levels depend on how those are turned, so they aren't compared.", "r²SCAN+rVV10": -120.7, "r²SCAN": -95.5, "PBEsol": -109.9, "LDA": -251.6, "one-shot HSE06": -31.1, "HSE06": -33.1}, {"member": "n = 4", "note": "The bare film that its change counts from is only metastable, 0.33 J/m² over one that has left the phase, in r²SCAN+rVV10. Some of its molecules are on no cation, and its levels depend on how those are turned, so they aren't compared.", "r²SCAN+rVV10": -255.0, "r²SCAN": -209.2, "PBEsol": -250.0, "LDA": -465.0, "one-shot HSE06": -121.0, "HSE06": -124.1}], "agreement": {"margin": 3.0, "all methods": {"on_each_member's_sign": {"agree": 3, "disagree": 1}, "on_each_pair's_order": {"agree": 6, "disagree": 0}}, "r²SCAN against r²SCAN+rVV10": {"on_each_member's_sign": {"agree": 3, "disagree": 0, "too_close_to_tell": 1}, "on_each_pair's_order": {"agree": 6, "disagree": 0}, "mean_difference": 13.1, "mean_absolute_difference_as_percent_of_the_mean_size": 15.3, "mean_absolute_difference_in_changes_between_members_as_percent_of_their_mean_size": 13.2}, "PBEsol against r²SCAN+rVV10": {"on_each_member's_sign": {"agree": 3, "disagree": 0, "too_close_to_tell": 1}, "on_each_pair's_order": {"agree": 6, "disagree": 0}, "mean_difference": -8.82, "mean_absolute_difference_as_percent_of_the_mean_size": 11.3, "mean_absolute_difference_in_changes_between_members_as_percent_of_their_mean_size": 11.4}, "LDA against r²SCAN+rVV10": {"on_each_member's_sign": {"agree": 4, "disagree": 0}, "on_each_pair's_order": {"agree": 6, "disagree": 0}, "mean_difference": -126.0, "mean_absolute_difference_as_percent_of_the_mean_size": 75.2, "mean_absolute_difference_in_changes_between_members_as_percent_of_their_mean_size": 25.6}, "one-shot HSE06 against r²SCAN+rVV10": {"on_each_member's_sign": {"agree": 3, "disagree": 1}, "on_each_pair's_order": {"agree": 6, "disagree": 0}, "mean_difference": 62.7, "mean_absolute_difference_as_percent_of_the_mean_size": 44.1, "mean_absolute_difference_in_changes_between_members_as_percent_of_their_mean_size": 29.1}, "HSE06 against r²SCAN+rVV10": {"on_each_member's_sign": {"agree": 3, "disagree": 1}, "on_each_pair's_order": {"agree": 6, "disagree": 0}, "mean_difference": 61.0, "mean_absolute_difference_as_percent_of_the_mean_size": 43.4, "mean_absolute_difference_in_changes_between_members_as_percent_of_their_mean_size": 28.6}}}, {"quantity": "the film's gap, in eV", "methods_and_checks": ["Single points, in VASP unless another code is named, on r²SCAN+rVV10 structures that the learned potential PET-MAD searched, at 0 K with static nuclei. One-shot HSE06 is HSE06's energy and levels on r²SCAN+rVV10's orbitals, without self-consistency. The crystals' ionisation energies in HSE06, one-shot or self-consistent, against 9 from photoemission on oxides and GaN: 7% off on average (our mark is 10%), and 3 are too large in size; the changes between them are 71% off (mark 50%), and 24 of 27 go the right way. This missed our marks. A search with twice the effort, from another seed, found a lower form, by over 0.02 J/m², in 3 of 34 films with an ending or moved ions that keep their phase. The largest gain was 0.09 J/m², or 8% of their mean surface energy. The records give the forms so found, but a film with no such start may have missed as much. With hydrogen on the faces, the levels depend on which of several nearly tied arrangements is lowest. In 33 of our first 94 watered films with several forms, those within 0.1 eV of each other differed by over 0.5 eV in the vacuum's step, and by up to 1.9 eV, or 30% of an ionisation energy. One-shot gaps are wider than self-consistent ones by 10% in TiO2, 32% in CeO2, and within 5% of them in our other compounds that had both."], "members": [{"member": "n = 1", "note": "The bare film that its change counts from is only metastable, 0.33 J/m² over one that has left the phase, in r²SCAN+rVV10.", "r²SCAN+rVV10": 4.27, "one-shot HSE06": 5.52, "HSE06": 5.41}, {"member": "n = 2", "note": "The bare film that its change counts from is only metastable, 0.33 J/m² over one that has left the phase, in r²SCAN+rVV10.", "r²SCAN+rVV10": 4.43, "one-shot HSE06": 5.74, "HSE06": 5.61}, {"member": "n = 3", "note": "The bare film that its change counts from is only metastable, 0.33 J/m² over one that has left the phase, in r²SCAN+rVV10. Some of its molecules are on no cation, and its levels depend on how those are turned, so they aren't compared."}, {"member": "n = 4", "note": "The bare film that its change counts from is only metastable, 0.33 J/m² over one that has left the phase, in r²SCAN+rVV10. Some of its molecules are on no cation, and its levels depend on how those are turned, so they aren't compared."}], "agreement": {"margin": 0.05, "all methods": {"on_each_member's_sign": {"agree": 2, "disagree": 0}, "on_each_pair's_order": {"agree": 1, "disagree": 0}}, "one-shot HSE06 against r²SCAN+rVV10": {"on_each_member's_sign": {"agree": 2, "disagree": 0}, "on_each_pair's_order": {"agree": 1, "disagree": 0}, "mean_difference": 1.28, "mean_absolute_difference_as_percent_of_the_mean_size": 29.4, "mean_absolute_difference_in_changes_between_members_as_percent_of_their_mean_size": 37.5}, "HSE06 against r²SCAN+rVV10": {"on_each_member's_sign": {"agree": 2, "disagree": 0}, "on_each_pair's_order": {"agree": 1, "disagree": 0}, "mean_difference": 1.16, "mean_absolute_difference_as_percent_of_the_mean_size": 26.7, "mean_absolute_difference_in_changes_between_members_as_percent_of_their_mean_size": 25.0}}}, {"quantity": "the crystal's ionisation energy through the film's faces, as their mean, in eV", "methods_and_checks": ["Single points, in VASP unless another code is named, on r²SCAN+rVV10 structures that the learned potential PET-MAD searched, at 0 K with static nuclei. One-shot HSE06 is HSE06's energy and levels on r²SCAN+rVV10's orbitals, without self-consistency. The crystals' ionisation energies in HSE06, one-shot or self-consistent, against 9 from photoemission on oxides and GaN: 7% off on average (our mark is 10%), and 3 are too large in size; the changes between them are 71% off (mark 50%), and 24 of 27 go the right way. This missed our marks. A search with twice the effort, from another seed, found a lower form, by over 0.02 J/m², in 3 of 34 films with an ending or moved ions that keep their phase. The largest gain was 0.09 J/m², or 8% of their mean surface energy. The records give the forms so found, but a film with no such start may have missed as much. With hydrogen on the faces, the levels depend on which of several nearly tied arrangements is lowest. In 33 of our first 94 watered films with several forms, those within 0.1 eV of each other differed by over 0.5 eV in the vacuum's step, and by up to 1.9 eV, or 30% of an ionisation energy. One-shot gaps are wider than self-consistent ones by 10% in TiO2, 32% in CeO2, and within 5% of them in our other compounds that had both."], "members": [{"member": "n = 1", "note": "The bare film that its change counts from is only metastable, 0.33 J/m² over one that has left the phase, in r²SCAN+rVV10.", "r²SCAN+rVV10": 7.03, "one-shot HSE06": 7.78, "HSE06": 7.82}, {"member": "n = 2", "note": "The bare film that its change counts from is only metastable, 0.33 J/m² over one that has left the phase, in r²SCAN+rVV10.", "r²SCAN+rVV10": 7.32, "one-shot HSE06": 8.08, "HSE06": 8.12}, {"member": "n = 3", "note": "The bare film that its change counts from is only metastable, 0.33 J/m² over one that has left the phase, in r²SCAN+rVV10. Some of its molecules are on no cation, and its levels depend on how those are turned, so they aren't compared."}, {"member": "n = 4", "note": "The bare film that its change counts from is only metastable, 0.33 J/m² over one that has left the phase, in r²SCAN+rVV10. Some of its molecules are on no cation, and its levels depend on how those are turned, so they aren't compared."}], "agreement": {"margin": 0.05, "all methods": {"on_each_member's_sign": {"agree": 2, "disagree": 0}, "on_each_pair's_order": {"agree": 1, "disagree": 0}}, "one-shot HSE06 against r²SCAN+rVV10": {"on_each_member's_sign": {"agree": 2, "disagree": 0}, "on_each_pair's_order": {"agree": 1, "disagree": 0}, "mean_difference": 0.755, "mean_absolute_difference_as_percent_of_the_mean_size": 10.5, "mean_absolute_difference_in_changes_between_members_as_percent_of_their_mean_size": 3.4}, "HSE06 against r²SCAN+rVV10": {"on_each_member's_sign": {"agree": 2, "disagree": 0}, "on_each_pair's_order": {"agree": 1, "disagree": 0}, "mean_difference": 0.795, "mean_absolute_difference_as_percent_of_the_mean_size": 11.1, "mean_absolute_difference_in_changes_between_members_as_percent_of_their_mean_size": 3.4}}}, {"quantity": "the energy of the change from the bare film, against free H2O at 0 K, in eV for each (H2O taken up)", "methods_and_checks": ["Single points, in VASP unless another code is named, on r²SCAN+rVV10 structures that the learned potential PET-MAD searched, at 0 K with static nuclei. One-shot HSE06 is HSE06's energy and levels on r²SCAN+rVV10's orbitals, without self-consistency. r²SCAN+rVV10's adsorption energies of water, with no vibrations, against 10 heats measured on oxides' powders: 39% off on average (our mark is 25%), and 10 are too large in size; the changes between them are 59% off (mark 50%), and 26 of 33 go the right way. This missed our marks. r²SCAN+rVV10's adsorption energies of water and ammonia, with no vibrations, against 6 from thermal desorption off single faces of TiO2 and MgO: 24% off on average (our mark is 25%), and 5 are too large in size; the changes between them are 40% off (mark 50%), and 6 of 6 go the right way. This met our marks. r²SCAN+rVV10's surface energies with water, against 7 measured on powders: 62% off on average (our mark is 25%), and 0 are too large in size; the changes between them are 92% off (mark 50%), and 13 of 17 go the right way. This missed our marks. A search with twice the effort, from another seed, found a lower form, by over 0.02 J/m², in 3 of 34 films with an ending or moved ions that keep their phase. The largest gain was 0.09 J/m², or 8% of their mean surface energy. The records give the forms so found, but a film with no such start may have missed as much."], "members": [{"member": "n = 1", "note": "The bare film that its change counts from is only metastable, 0.33 J/m² over one that has left the phase, in r²SCAN+rVV10.", "r²SCAN+rVV10": -1.928, "r²SCAN": -1.789, "PBEsol": -1.725, "LDA": -2.127, "one-shot HSE06": -1.656, "HSE06": -1.659}, {"member": "n = 2", "note": "The bare film that its change counts from is only metastable, 0.33 J/m² over one that has left the phase, in r²SCAN+rVV10.", "r²SCAN+rVV10": -1.844, "r²SCAN": -1.682, "PBEsol": -1.564, "LDA": -1.983, "one-shot HSE06": -1.494, "HSE06": -1.495}, {"member": "n = 3", "note": "The bare film that its change counts from is only metastable, 0.33 J/m² over one that has left the phase, in r²SCAN+rVV10. Some of its molecules are on no cation, and its levels depend on how those are turned, so they aren't compared.", "r²SCAN+rVV10": -1.463, "r²SCAN": -1.316, "PBEsol": -1.263, "LDA": -1.641, "one-shot HSE06": -1.148, "HSE06": -1.152}, {"member": "n = 4", "note": "The bare film that its change counts from is only metastable, 0.33 J/m² over one that has left the phase, in r²SCAN+rVV10. Some of its molecules are on no cation, and its levels depend on how those are turned, so they aren't compared.", "r²SCAN+rVV10": -1.298, "r²SCAN": -1.158, "PBEsol": -1.157, "LDA": -1.551, "one-shot HSE06": -0.996, "HSE06": -1.0}], "agreement": {"margin": 0.03, "all methods": {"on_each_member's_sign": {"agree": 4, "disagree": 0}, "on_each_pair's_order": {"agree": 6, "disagree": 0}}, "r²SCAN against r²SCAN+rVV10": {"on_each_member's_sign": {"agree": 4, "disagree": 0}, "on_each_pair's_order": {"agree": 6, "disagree": 0}, "mean_difference": 0.147, "mean_absolute_difference_as_percent_of_the_mean_size": 9.0, "mean_absolute_difference_in_changes_between_members_as_percent_of_their_mean_size": 3.3}, "PBEsol against r²SCAN+rVV10": {"on_each_member's_sign": {"agree": 4, "disagree": 0}, "on_each_pair's_order": {"agree": 6, "disagree": 0}, "mean_difference": 0.206, "mean_absolute_difference_as_percent_of_the_mean_size": 12.6, "mean_absolute_difference_in_changes_between_members_as_percent_of_their_mean_size": 18.5}, "LDA against r²SCAN+rVV10": {"on_each_member's_sign": {"agree": 4, "disagree": 0}, "on_each_pair's_order": {"agree": 6, "disagree": 0}, "mean_difference": -0.192, "mean_absolute_difference_as_percent_of_the_mean_size": 11.8, "mean_absolute_difference_in_changes_between_members_as_percent_of_their_mean_size": 16.0}, "one-shot HSE06 against r²SCAN+rVV10": {"on_each_member's_sign": {"agree": 4, "disagree": 0}, "on_each_pair's_order": {"agree": 6, "disagree": 0}, "mean_difference": 0.31, "mean_absolute_difference_as_percent_of_the_mean_size": 19.0, "mean_absolute_difference_in_changes_between_members_as_percent_of_their_mean_size": 10.9}, "HSE06 against r²SCAN+rVV10": {"on_each_member's_sign": {"agree": 4, "disagree": 0}, "on_each_pair's_order": {"agree": 6, "disagree": 0}, "mean_difference": 0.307, "mean_absolute_difference_as_percent_of_the_mean_size": 18.8, "mean_absolute_difference_in_changes_between_members_as_percent_of_their_mean_size": 11.1}}}, {"quantity": "the mean surface stress, in N/m", "methods_and_checks": ["Single points, in VASP unless another code is named, on r²SCAN+rVV10 structures that the learned potential PET-MAD searched, at 0 K with static nuclei. One-shot HSE06 is HSE06's energy and levels on r²SCAN+rVV10's orbitals, without self-consistency. It hasn't been checked against measurements. A search with twice the effort, from another seed, found a lower form, by over 0.02 J/m², in 3 of 34 films with an ending or moved ions that keep their phase. The largest gain was 0.09 J/m², or 8% of their mean surface energy. The records give the forms so found, but a film with no such start may have missed as much."], "members": [{"member": "n = 1", "note": "The bare film that its change counts from is only metastable, 0.33 J/m² over one that has left the phase, in r²SCAN+rVV10.", "r²SCAN+rVV10": -1.19}, {"member": "n = 2", "note": "The bare film that its change counts from is only metastable, 0.33 J/m² over one that has left the phase, in r²SCAN+rVV10.", "r²SCAN+rVV10": -1.44}, {"member": "n = 3", "note": "The bare film that its change counts from is only metastable, 0.33 J/m² over one that has left the phase, in r²SCAN+rVV10. Some of its molecules are on no cation, and its levels depend on how those are turned, so they aren't compared.", "r²SCAN+rVV10": -1.18}, {"member": "n = 4", "note": "The bare film that its change counts from is only metastable, 0.33 J/m² over one that has left the phase, in r²SCAN+rVV10. Some of its molecules are on no cation, and its levels depend on how those are turned, so they aren't compared.", "r²SCAN+rVV10": -2.27}]}]}